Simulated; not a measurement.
{"formula": "Tl2Cu3(SeO3)4", "space_group": "P-1", "property": "magnetic ground state among collinear orders", "method": {"name": "r²SCAN+U (U = 3 eV on Cu)", "program": "dft", "known_error": "It can choose the wrong order, or give one to a crystal that really has none, and on three antiferromagnets of divalent Cu in our tests, r²SCAN with a U made the strongest coupling 1.3 to 1.9 times the measured one. Its competing phases and elements may have used any of our builds. Put on one zero, their energies agreed within 0.13 meV per atom in nine of ten, but about one magnetic run in fifty ended in another state."}, "notes": ["The moments are spins alone, and a site's is that within a sphere whose radius is about 0.4 of its atom's shortest bond.", "A label such as Cu1 counts that element's sites, in the structure's order.", "The values with spin–orbit coupling rest on a further run, with no atom moved and the spins started along c. All the others leave it out.", "In our tests on ten oxides and oxychlorides of divalent Cu, the gap in r²SCAN with a U missed measured ones by 0.4 eV on average, and was from 1.0 too narrow to 0.4 too wide.", "Where Cu is beyond divalent, the gap and the moments can be false: r²SCAN with a U gave both to LaCuO₃, whose films are paramagnetic metals (Wang et al., arXiv:2504.07369, 2025)."], "caution": "Some of these results are doubtful; see the notes after them.", "values": {"magnetic_order": "antiferromagnetic", "kind_of_order_is_decided_in_this_method": true, "net_moment_μB_per_formula_unit": 0.0, "site_moments_μB": {"Cu1": [0.73, -0.73], "Cu2": [0.67, -0.67], "O1": [0.04, -0.04], "O2": [0.05, -0.05], "O3": [0.08, -0.08], "O4": [0.13, -0.13], "O6": [0.04, -0.04]}, "with_spin_orbit": {"sizes_of_spin_moments_μB": {"Cu": 0.69}}, "without_it_on_the_same_k_points": {"sizes_of_spin_moments_μB": {"Cu": 0.69}}, "list_of_orders": [{"order": "the ground state's order (spins opposed in none of the Cu1–Cu2 pairs at 3.53 Å, all at 3.66 Å, none of the Cu2–Cu2 pairs at 6.11 Å and all at 6.62 Å)", "energy_meV_per_magnetic_atom": -6.7}, {"order": "spins opposed in none of the Cu1–Cu2 pairs at 3.53 Å, all at 3.66 Å, all of the Cu2–Cu2 pairs at 6.11 Å and all at 6.62 Å", "energy_meV_per_magnetic_atom": -6.6}, {"order": "spins opposed in none of the Cu1–Cu2 pairs at 3.53 Å, all at 3.66 Å, none of the Cu2–Cu2 pairs at 6.11 Å and none at 6.62 Å", "energy_meV_per_magnetic_atom": -6.6}, {"order": "spins opposed in all of the Cu1–Cu2 pairs at 3.53 Å, none at 3.66 Å, none of the Cu2–Cu2 pairs at 6.11 Å and none at 6.62 Å", "energy_meV_per_magnetic_atom": -1.3}, {"order": "parallel spins", "energy_meV_per_magnetic_atom": 0}]}, "structure": {"cell": {"a": 5.439, "b": 7.677, "c": 8.408, "alpha": 101.61, "beta": 108.04, "gamma": 92.25}, "sites": [["Tl", "2i", 0.131, 0.5563, 0.261], ["Cu", "1a", 0, 0, 0], ["Cu", "2i", 0.3894, 0.7588, 0.7603], ["Se", "2i", 0.1987, 0.1403, 0.4273], ["Se", "2i", 0.4317, 0.1781, 0.8837], ["O", "2i", 0.0399, 0.7184, 0.5965], ["O", "2i", 0.109, 0.9805, 0.2415], ["O", "2i", 0.2671, 0.7707, 0.9562], ["O", "2i", 0.28, 0.199, 0.0454], ["O", "2i", 0.3771, 0.3566, 0.8032], ["O", "2i", 0.4532, 0.2708, 0.4176]], "relaxed_in": "r²SCAN+U (U = 3 eV on Cu)", "starting_structure": "a guess, made by putting other elements into another crystal's structure, and relaxing or resizing it with learned potentials"}, "ground_state": {"method": "r²SCAN+U", "program": "dft", "energy_above_hull_meV_per_atom": 1}, "notes_on_the_results": {"notes": ["By their coarse meshes of k-points, the list's energies can be several meV off.", "Spins are parallel out to 3.52 Å, and opposed in all of the Cu1–Cu2 pairs at 3.66 Å and in all of the Cu2–Cu2 pairs at 4.70 Å. The spins form alternating (−1 1 2) layers, 3.2 Å apart.", "This is the lowest state found from 18 collinear starts. The list's distances and energies, per Cu, are from rougher runs with fewer k-points, on the structure relaxed from parallel spins. With the two compared states relaxed and with the full k-points, this state lies 6.9 meV per Cu below parallel spins. The list leaves out further states, from −6.6 up.", "The electrons with a U may settle in several states, and this is the lowest that a search found in this cell."]}}